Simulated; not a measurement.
{"formula": "Y3Ge2Se", "space_group": "Immm", "property": "plasma frequency and Fermi velocity", "method": {"name": "r²SCAN", "program": "The DFT code and BoltzTraP2 26.3.1", "known_error": "In our tests on 28 metals, its plasma frequencies missed the measured ones by 13% in the median and were mostly too high, most of all in the magnets Fe and FeSn, at 1.7 and 2.6 times the measured."}, "notes": ["BoltzTraP2 interpolated the bands from 249 irreducible k-points. The sums over the Fermi surface are at 300 K, without spin–orbit coupling. The plasma frequency is Drude's, unscreened. All electrons are taken to have one mean free path λ, which isn't calculated. Correlations that make electrons heavier are left out."], "values": {"plasma_frequency_eV": 3.36, "rms_fermi_velocity_1e5_m_per_s": 5.04, "resistivity_times_mean_free_path_1e-16_ohm_m2": 23.4, "lowest_plasma_frequency_eV": 2.73, "highest_plasma_frequency_eV": 3.77, "resistivity_times_mean_free_path_along_best_axis_1e-16_ohm_m2": 19.5, "resistivity_times_mean_free_path_along_worst_axis_1e-16_ohm_m2": 33.7}, "structure": {"cell": {"a": 4.072, "b": 5.84, "c": 12.612}, "sites": [["Y", "2a", 0, 0, 0], ["Y", "4i", 0, 0, 0.3313], ["Ge", "4j", 0.5, 0, 0.1642], ["Se", "2d", 0.5, 0, 0.5]], "relaxed_in": "r²SCAN", "starting_structure": "a calculated one from the Alexandria database"}, "ground_state": {"method": "r²SCAN", "program": "dft", "energy_above_hull_meV_per_atom": 62, "magnetic_order": "none"}, "notes_on_the_results": {"notes": ["The plasma frequency is 3.77 eV along a, 3.49 along b and 2.73 along c, with a root mean square of 3.36. On their own k-mesh, these sums have 0.42 states per eV and atom at the Fermi level.", "The resistivity times λ is 19.5 × 10⁻¹⁶ Ω m² along a, 21.0 along b and 33.7 along c, with a harmonic mean of 23.4."]}, "run_times": {"this_property": ["r²SCAN single point with band energies (6 atoms, 320 k-points, bands at 93 k-points): 20 s on 4 vCPUs (AMD EPYC).", "r²SCAN single point with band energies, 2 runs (6 atoms, 320 k-points): 10 s (bands at 249 k-points) and 12 s (bands at 320 k-points) on 16 vCPUs (AMD EPYC).", "BoltzTraP2, band interpolation and Boltzmann transport, 2 runs (6 atoms, 5 bands): 5 s (93 irreducible k-points) and 6 s (249 irreducible k-points) on 4 vCPUs (AMD EPYC).", "Together these used 7.9 vCPU-minutes."]}}